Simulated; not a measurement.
{"subject": "Segregation of Cl in place of Cu to the coincidence interface of Al-terminated θ-CuAl2(001) with Ti(0001)", "series": ["Guests in place of Cu at the coincidence interface of Al-terminated θ-CuAl2(001) with Ti(0001), in which the guest changes", "Cl in place of Cu at the interfaces of CuAl2 (θ phase), in which the other material or the faces that meet changes"], "method": "Plane-wave PAW r²SCAN, at a cutoff of 450 eV, with no spin–orbit coupling, zero-point energy or entropy. The periodic cell has 150 sites and one guest for every 1.08 nm² of the interface, 8.5 Å from its images. Its size is fixed, and its second interface, whose atoms are held, is 12.4 Å away across the CuAl2. The learned potential PET-MAD proposed forms at the interface from 38 starts. r²SCAN relaxed 7 of those forms, mostly the likeliest to be lowest. The perfect crystal, in a cell of 96 sites, was searched likewise. Throughout, the perfect crystal included, the guest replaces one Cu atom. It may prefer another sort of site, which isn't compared here. A guest beside a vacancy wasn't tried, and a large one may lie lower there. Nor was it tried on the sites of the Ti or inside that, where it may lie lower. Relaxations ran to 0.015 eV/Å, looser than the program's default, on 4 k-points with a Gaussian smearing of 0.25 eV. Each energy is a single point on 26 k-points, at a smearing of 0.15 eV, with a search for lower electronic states, extrapolated to no smearing. In those the program solves a few k-points and interpolates to the rest, which isn't its default, and the search's trials take a coarser mesh. The other cells' meshes are about as dense. The other methods are such single points on r²SCAN's lowest structures, scaled to their own volume of CuAl2: PBEsol (390 eV, lengths × 1.0011) and RPBE (390 eV, lengths × 1.0199). Neighbours are an element's atoms up to 1.25 times as far as its nearest. A Bader charge is left out where the program warned that the basins are ill-defined. A segregation energy is a form's energy less that of the guest's lowest form in the perfect crystal, so a negative one means that the interface binds it. Whether the guest would dissolve or precipitate isn't tested.", "known_errors": "In our tests on 6 cases at interfaces, twice the area moved the lowest segregation energy by 0.04 eV on average (8% of the mean size, and at most 0.11 eV), and the change in the work of separation by 0.07 eV on average (8% of the mean size, and at most 0.18 eV). Harder searches on other potentials found a form over 0.05 eV lower, in the bulk or at the interface, in none of 20 random cases, and on the faces in 4 of 20. None of those tests had a compound wire or SiO2. ", "lab_check": "Too few measurements could be compared to pass or fail our segregation energies at interfaces. Against the only one, a loosely measured enthalpy at Al's interface with Al₂O₃, r²SCAN bound the guest too weakly, by 57% of the measured size.", "clean_interface": {"method": "r²SCAN", "surface_cells_of_wire_and_partner": [3, 15], "angle_between_their_shortest_lattice_vectors_deg": 15.0, "wire_strain_percent": 0, "partner_principal_strains_percent": [0.1, -3.6], "wire_thickness_A": 12.4, "partner_thickness_A": 9.3, "wire_atoms_in_a_full_layer": 18, "wire_atoms_added_at_the_interface": 0, "wires_outer_layers": [{"atoms": 18, "spacing_from_the_partners_first_layer_A": 2.48}], "pairs_across_the_interface": {"Al-Ti": {"shortest_A": 2.63, "within_3.37_A": {"pairs_per_nm2": 43.5, "mean_A": 2.87}}, "Cu-Ti": {"shortest_A": 2.8, "within_3.5_A": {"pairs_per_nm2": 5.6, "mean_A": 2.9}}}, "work_of_separation_J_m2": 3.29, "parted_face": "The faces keep the interface's own arrangement or number of atoms, so they aren't both perfect.", "work_of_adhesion_against_a_perfect_face_J_m2": 3.26, "work_of_parting_one_layer_within_the_wire_J_m2": 2.17, "partner": "Every layer of it has distorted, by 0.51 to 0.76 Å.", "doubts": ["Some of these results are doubtful; see the notes after them."], "found_by": "learned potentials' searches over translations and the number of the wire's formula units, with the lowest forms relaxed in r²SCAN. The orientation and termination were chosen, and the interface was kept sharp.", "notes_on_the_results": {"doubts": ["It has an electronic state 0.10 eV a cell below the one in which it was relaxed."]}}, "doubts": ["Some of these results are doubtful; see the notes after them."], "in_the_perfect_crystal": [{"form": "off its site, with one Cu site left empty 2.8 Å away", "r²SCAN": {"site_without_the_guest": {"neighbours": "2 Cu at a mean 2.40 Å and 8 Al at a mean 2.56 Å", "Voronoi_volume_A3": 12.1}, "guest_off_that_site_A": 2.82, "guest_to_neighbours_A": {"Al": [2.3, 2.3, 2.41, 2.42], "Cu": [3.12, 3.12, 3.26, 3.68, 3.69, 3.85, 3.86, 3.86, 3.86]}, "guest_Voronoi_volume_A3": 16.5, "largest_move_of_the_host_A": 0.69, "guest_Hirshfeld_moment_muB": 0.0}, "PBEsol": {"guest_Hirshfeld_moment_muB": 0.0}, "RPBE": {"guest_Hirshfeld_moment_muB": 0.0}}], "at_the_interface": [{"form": "off its site, 0.7 Å from the plane, with one Cu site left empty 2.1 Å away", "such_places_per_nm2": 0.93, "r²SCAN": {"site_without_the_guest": {"neighbours": "1 Cu at a mean 2.45 Å, 8 Al at a mean 2.59 Å and 1 Ti at a mean 2.80 Å", "Voronoi_volume_A3": 13.3}, "guest_off_that_site_A": 2.08, "guest_to_neighbours_A": {"Ti": [2.34, 2.42, 2.57], "Al": [2.71, 2.93, 3.12, 3.21, 3.35]}, "guest_Voronoi_volume_A3": 18.9, "largest_move_of_the_host_A": 1.71, "guest_Hirshfeld_moment_muB": 0.0, "segregation_energy_eV": -2.42}, "PBEsol": {"guest_Hirshfeld_moment_muB": 0.0}, "RPBE": {"guest_Hirshfeld_moment_muB": 0.0}}, {"form": "off its site, 0.7 Å from the plane, with one Cu site left empty 2.0 Å away", "such_places_per_nm2": 0.93, "r²SCAN": {"site_without_the_guest": {"neighbours": "8 Al at a mean 2.57 Å, 1 Cu at a mean 2.51 Å and 1 Ti at a mean 2.92 Å", "Voronoi_volume_A3": 13.2}, "guest_off_that_site_A": 1.99, "guest_to_neighbours_A": {"Ti": [2.34, 2.38, 2.61], "Al": [2.48, 3.01]}, "guest_Voronoi_volume_A3": 18.1, "largest_move_of_the_host_A": 1.47, "guest_Hirshfeld_moment_muB": 0.01, "segregation_energy_eV": -2.37}}, {"form": "off its site, 0.6 Å from the plane, with one Cu site (the tightest) left empty 2.1 Å away", "such_places_per_nm2": 0.93, "r²SCAN": {"site_without_the_guest": {"neighbours": "8 Al at a mean 2.55 Å, 1 Cu at a mean 2.51 Å and 1 Ti at a mean 3.01 Å", "Voronoi_volume_A3": 13.1}, "guest_off_that_site_A": 2.12, "guest_to_neighbours_A": {"Ti": [2.36, 2.37, 2.57], "Al": [2.54, 2.86, 2.99, 3.1]}, "guest_Voronoi_volume_A3": 17.8, "largest_move_of_the_host_A": 1.59, "guest_Hirshfeld_moment_muB": 0.0, "segregation_energy_eV": -2.34}}, {"form": "in place of Cu, 0.9 Å from the plane (the roomiest site)", "such_places_per_nm2": 0.93, "r²SCAN": {"site_without_the_guest": {"neighbours": "1 Cu at a mean 2.47 Å, 8 Al at a mean 2.61 Å and 1 Ti at a mean 2.83 Å", "Voronoi_volume_A3": 13.6}, "guest_off_that_site_A": 1.3, "guest_to_neighbours_A": {"Ti": [2.38, 2.41, 2.7], "Al": [2.5, 2.86]}, "guest_Voronoi_volume_A3": 18.8, "largest_move_of_the_host_A": 1.48, "guest_Hirshfeld_moment_muB": 0.0, "segregation_energy_eV": -1.97}}, {"form": "in place of Cu, 1.8 Å from the plane", "such_places_per_nm2": 0.93, "r²SCAN": {"site_without_the_guest": {"neighbours": "1 Cu at a mean 2.40 Å, 8 Al at a mean 2.58 Å and 1 Ti at a mean 2.92 Å", "Voronoi_volume_A3": 13.1}, "guest_off_that_site_A": 0.74, "guest_to_neighbours_A": {"Ti": [2.41], "Al": [2.45, 2.46, 2.5, 2.8, 2.9], "Cu": [3.03, 3.38]}, "guest_Voronoi_volume_A3": 15.9, "largest_move_of_the_host_A": 0.73, "guest_Hirshfeld_moment_muB": 0.0, "segregation_energy_eV": -0.66}}, {"form": "in place of Cu, 1.8 Å from the plane", "such_places_per_nm2": 0.93, "r²SCAN": {"site_without_the_guest": {"neighbours": "1 Cu at a mean 2.40 Å, 8 Al at a mean 2.57 Å and 1 Ti at a mean 2.93 Å", "Voronoi_volume_A3": 13.1}, "guest_off_that_site_A": 0.74, "guest_to_neighbours_A": {"Al": [2.34, 2.44, 2.59, 2.86, 2.92], "Ti": [2.47], "Cu": [2.98, 3.44]}, "guest_Voronoi_volume_A3": 15.8, "largest_move_of_the_host_A": 0.63, "guest_Hirshfeld_moment_muB": 0.0, "segregation_energy_eV": -0.58}}], "lowest_form": {"segregation_energy_eV": {"r²SCAN": -2.42, "PBEsol": -2.48, "RPBE": -2.23}, "agreement": "The methods agree on the sign. In r²SCAN, PBEsol and RPBE the interface binds the guest. They span 0.25 eV, or 10% of the largest."}, "cohesion": {"method": "The cell is parted between its two materials by 13 Å of vacuum, with a dipole correction, and relaxed. The change in the work of separation is the guest's energy on the faces less that in its lowest form at the interface (Rice and Wang's measure), so a positive one strengthens it and a negative one embrittles it. This is ideal brittle parting, with no plasticity, and it matters only as far as the guest gathers there. r²SCAN relaxed 6 of the potential's forms on the faces. The two materials stay joined at the cell's second interface.", "lab_check": "This sort missed its lab check, of the sign of a guest's effect on adhesion. With the guest in the lowest form that counted on either face, r²SCAN (in some cases r²SCAN+rVV10) had the right sign in 12 of 13 cases where it lowers a measured adhesion, and in 6 of 11 where it raises one (3 of 11 before we found values on oxides' faces unsound, and stopped counting them). With the guest kept on the wire's face those were 9 of 13 and 9 of 11. Most of the measurements are loose, and a bare face can be far more reactive than a real one.", "doubts": ["Some of these results are doubtful; see the notes after them."], "with_the_guest_on_the_face_of_the_wire": {"form": "1.8 Å beyond the outermost plane of the face of CuAl2, with one Cu site left empty 3.0 Å away", "r²SCAN": {"site_without_the_guest": {"neighbours": "1 Cu at a mean 2.46 Å and 8 Al at a mean 2.53 Å", "Voronoi_volume_A3": 13.5}, "guest_off_that_site_A": 3.03, "guest_to_neighbours_A": {"Al": [2.33, 2.49]}, "largest_move_of_the_host_A": 0.43, "guest_Hirshfeld_moment_muB": 0.0, "change_in_work_function_eV": 0.17, "segregation_energy_eV": -3.13}, "PBEsol": {"guest_Hirshfeld_moment_muB": 0.0}, "RPBE": {"guest_Hirshfeld_moment_muB": 0.0}, "change_in_work_of_separation_eV_per_guest": {"r²SCAN": -0.72, "PBEsol": -0.53, "RPBE": -0.75}, "at_this_coverage": {"r²SCAN": {"J_m2": -0.11, "percent_of_the_clean_work": -3.2}}, "agreement": "The methods agree on the sign. In r²SCAN, PBEsol and RPBE it lowers the work of this parting, which isn't the easiest. They span 0.22 eV, or 29% of the largest."}, "with_the_guest_on_the_face_of_the_other_material": {"form": "1.6 Å beyond the outermost plane of the face of Ti, with one Cu site left empty on the other face", "r²SCAN": {"site_without_the_guest": {"neighbours": "1 Cu at a mean 2.46 Å and 8 Al at a mean 2.53 Å", "Voronoi_volume_A3": 13.5}, "guest_to_neighbours_A": {"Ti": [2.5, 2.51, 2.52]}, "largest_move_of_the_host_A": 0.34, "guest_Hirshfeld_moment_muB": 0.12, "change_in_work_function_eV": -0.22, "segregation_energy_eV": -5.01}, "PBEsol": {"guest_Hirshfeld_moment_muB": 0.03}, "RPBE": {"guest_Hirshfeld_moment_muB": 0.08}, "change_in_work_of_separation_eV_per_guest": {"r²SCAN": -2.6, "PBEsol": -2.08, "RPBE": -2.35}, "at_this_coverage": {"r²SCAN": {"J_m2": -0.39, "percent_of_the_clean_work": -11.7}}, "agreement": "The methods agree on the sign. In r²SCAN, PBEsol and RPBE it lowers the work of separation of the interface. They span 0.52 eV, or 20% of the largest."}, "notes_on_the_results": {"doubts": ["In r²SCAN, PBEsol and RPBE, on the faces, the cell without the guest is magnetic, and the guest can change its moments.", "The clean CuAl2 parts more easily within itself, so this isn't where the joint would break, and its own atoms may also gain by staying on the other face.", "So its faces are metastable, and the value of a guest that disturbs them is unsure by up to about 0.3 eV."]}}, "structure": {"about": "The lowest form at the interface, relaxed in r²SCAN, in Å, from the guest outwards. The interface is normal to z.", "cell": [[6.001, 6.001, 0.0], [-12.001, 6.001, 0.0], [-1.724, -0.366, 21.631]], "atoms": "Cl 0.00 0.00 0.00; Ti -0.64 1.46 1.71; Ti 2.06 0.18 1.25; Ti 0.13 -1.65 1.96; Al 1.34 -2.30 -0.47; Al -1.22 -2.64 -0.33; Al -1.01 -0.58 -2.89; Al -3.04 0.82 -0.62; Al 2.22 2.48 -0.35; Ti -2.93 -0.92 1.39; Al 2.16 0.45 -2.64; Al -1.68 3.21 -0.26; Cu -2.92 -1.46 -1.60; Cu 3.45 -1.46 -1.25; Ti 0.60 0.41 3.89; Al 0.97 -2.40 -3.06; Ti 1.45 2.98 2.28; Ti 2.90 -2.43 1.60; Cu 0.08 1.36 -3.89; Al -1.93 2.41 -2.78; Ti -3.13 2.06 1.94; Al 4.20 0.74 -0.41; Al 1.13 3.27 -2.80; Ti 0.59 -4.33 1.27; Cu 0.24 -4.35 -1.62; Ti -1.79 -1.90 3.90; Ti 3.82 2.19 1.89; Ti -2.09 0.71 4.27; Ti -0.74 4.48 1.86; Al -3.83 0.44 -3.11; Ti 3.09 -0.65 3.86; Ti -0.58 2.86 4.05; Cu 3.13 -1.57 -3.88; Ti 1.60 -2.83 4.14; Al 1.11 -0.58 -5.14; Cu -2.97 -1.63 -4.09; Al -5.13 -1.29 -0.47; Al 2.53 -4.67 -0.50; Al -4.43 2.98 -0.31; Ti 4.97 -0.36 2.05; Al 4.04 2.43 -2.87; Ti -5.34 0.82 1.24; Ti 2.80 1.91 4.48; Al -1.98 0.44 -5.25; Ti -4.28 -0.77 3.82; Al -0.87 -2.50 -5.26; Al 5.12 -0.47 -2.87; Cu -3.16 4.71 -1.59; Al 4.90 -3.29 -0.11; Ti -0.55 -4.35 4.00; Cu -5.66 1.23 -1.59; Al 2.10 2.34 -5.21; Al 4.12 -3.58 -2.71; Ti 0.10 -1.39 6.07; Al -0.90 3.41 -5.15; Ti -3.56 5.10 1.24; Ti -3.01 4.08 3.84; Al 6.42 -0.68 -0.50; Cu 0.10 1.36 -6.36; Al 4.00 0.50 -5.18; Ti 4.34 -3.03 3.94; Ti -0.25 1.26 6.48; Cu -2.96 4.41 -3.98; Al 2.17 -3.64 -5.20; Al -5.04 3.49 -2.91; Ti -5.22 1.77 3.98; Ti 2.24 0.13 6.47; Ti 1.88 -5.43 3.74; Al -3.87 2.35 -5.20; Ti -5.63 3.48 2.00; Ti -2.53 -1.03 6.51; Ti 1.29 3.48 6.02; Cu 3.10 -1.59 -6.31; Cu -2.90 -1.66 -6.48; Cu -5.95 1.38 -3.98; Al -5.02 -0.73 -5.27; Al -7.38 -0.09 -0.32; Ti -3.47 2.30 6.16; Al -6.81 -0.76 -2.89; Cu 6.07 1.47 -4.05; Ti -1.40 -3.44 6.52; Ti 3.30 -2.28 6.42; Al -0.81 -0.70 -7.52; Ti -1.30 3.77 6.51; Al 5.13 -2.56 -5.15; Ti 4.85 -0.10 6.22; Ti 6.38 -1.53 4.53; Ti 1.06 -4.57 6.53; Al 2.11 0.28 -7.79; Al -1.96 2.36 -7.50; Ti -5.04 0.16 6.35; Al 1.19 -2.64 -7.57; Ti -6.88 -0.40 4.33; Cu -2.95 4.38 -6.38; Ti -7.97 1.06 2.06; Al 1.00 3.43 -7.61; Ti 3.67 -4.89 5.91; Al -3.91 0.36 -7.55; Al 8.14 0.59 -3.06; Ti 0.67 0.02 8.71; Al 6.99 -0.63 -5.25; Ti -2.31 0.92 8.41; Cu -5.90 1.38 -6.37; Ti 2.50 2.17 8.21; Cu -0.01 1.37 -8.75; Cu 6.05 1.46 -6.43; Ti -3.77 4.97 6.47; Ti 1.25 -2.71 8.50; Al 4.03 2.30 -7.75; Al 5.12 -0.60 -7.44; Al 4.02 -3.79 -7.42; Al -0.94 5.35 -7.52; Ti -6.17 2.57 6.56; Ti -0.24 2.68 8.99; Cu -2.87 -1.55 -8.87; Cu 3.30 -1.89 -8.67; Ti -1.50 -1.98 9.14; Al -7.97 0.43 -5.19; Ti -4.41 -1.25 8.47; Al -5.00 3.41 -7.57; Ti 3.45 -1.09 9.08; Ti -2.96 3.63 8.66; Al -0.17 -2.03 -9.74; Ti 3.86 -3.80 8.46; Ti 5.20 1.15 8.72; Cu -3.00 4.40 -8.77; Al 2.16 2.19 -9.88; Ti 6.15 -1.46 8.35; Al -3.54 1.93 -9.69; Ti -5.02 1.47 9.15; Cu -5.99 1.39 -8.78; Cu -1.02 0.24 10.67; Al -1.66 0.10 -10.70; Ti 1.93 -5.58 9.09; Ti -7.09 -0.27 8.24; Cu 6.19 1.40 -8.87; Al 2.59 -0.97 -10.69; Al -0.80 2.67 -10.69; Al 8.06 0.38 -7.60; Cu 5.16 -0.78 -9.88; Al 3.16 1.17 10.70; Cu 1.78 -3.38 -10.59; Cu -4.03 -2.68 10.55; Al -1.11 5.52 -10.26; Al 4.29 -3.22 -10.58; Cu -4.58 3.78 10.55; Al 5.09 -2.73 10.68; Al -6.02 -1.08 10.79; Cu -7.45 0.91 10.52; Al 7.62 0.12 -10.54"}, "notes_on_the_results": {"doubts": ["A form that counts at the interface moves three or more of the host's atoms by over 0.6 Å in this narrow cell, so its energy may depend on the coverage. ", "In r²SCAN, at the interface, the cell without the guest is magnetic, which may be an artefact."]}, "run_times": ["relaxations with the learned potential PET-MAD, which propose the guest's sites, 3 runs (96 to 150 atoms): 146 to 346 s each on 16 vCPUs (AMD EPYC).", "r²SCAN relaxation, 22 runs (96 to 150 atoms): 61 to 2,813 s each on 8 vCPUs (AMD EPYC, Intel Xeon).", "r²SCAN single point, with a search for lower electronic states, in the DFT code, 2 runs (96 atoms): 344 to 375 s each on 8 vCPUs (AMD EPYC).", "PBEsol stresses of the perfect crystal, for its lattice, in the DFT code (6 atoms): 51 s on 16 vCPUs (AMD EPYC).", "PBEsol single point, with a search for lower electronic states, in the DFT code, 2 runs (96 atoms): 145 to 161 s each on 8 vCPUs (AMD EPYC).", "RPBE stresses of the perfect crystal, for its lattice, in the DFT code (6 atoms): 49 s on 16 vCPUs (AMD EPYC).", "RPBE single point, with a search for lower electronic states, in the DFT code, 2 runs (96 atoms): 150 to 208 s each on 8 vCPUs (AMD EPYC).", "r²SCAN single point, with a search for lower electronic states, in the DFT code (150 atoms): 2,812 s on 16 vCPUs (AMD EPYC).", "r²SCAN single point, with a search for lower electronic states, in the DFT code, 4 runs (150 atoms): 1,607 to 2,753 s each on 32 vCPUs (AMD EPYC 9755, Intel Xeon).", "r²SCAN single point, with a search for lower electronic states, in the DFT code, 6 runs (150 atoms): 55 to 400 s each on one H100.", "PBEsol single point, with a search for lower electronic states, in the DFT code (150 atoms): 566 s on 16 vCPUs (Intel Xeon).", "PBEsol single point, with a search for lower electronic states, in the DFT code, 2 runs (150 atoms): 17 to 84 s each on one H200.", "RPBE single point, with a search for lower electronic states, in the DFT code (150 atoms): 1,969 s on 16 vCPUs (Intel Xeon Platinum 8488C).", "RPBE single point, with a search for lower electronic states, in the DFT code, 2 runs (150 atoms): 39 to 141 s each on one H200.", "r²SCAN relaxation, 7 runs (150 atoms): 1,210 to 3,922 s each on 16 vCPUs (AMD EPYC, Intel Xeon, Intel Xeon 6975P-C).", "r²SCAN relaxation, 3 runs (150 atoms): 38 to 85 s each on one H100.", "r²SCAN single point, with a search for lower electronic states, in the DFT code (150 atoms): 88 s on one H200.", "PBEsol single point, with a search for lower electronic states, in the DFT code, 2 runs (150 atoms): 43 to 81 s each on one H100.", "RPBE single point, with a search for lower electronic states, in the DFT code, 2 runs (150 atoms): 36 to 115 s each on one H100."]}